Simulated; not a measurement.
{"formula": "AuAlTe2", "space_group": "Pccm", "property": "band gap", "method": {"name": "HSE06, without phonons or spin–orbit coupling, but for the values that name the coupling", "program": "dft", "known_error": "In our tests on 150 semiconductors to which it gave 1 to 4 eV, HSE06 missed the measured gap by 0.3 eV on average, and was up to about 1 eV too narrow in ionic ones."}, "notes": ["HSE06's band edges were sought on its k-mesh, at points where the ground state's bands lie at or near their edges, and where its own levels pointed to a narrower gap. So a place that symmetry doesn't fix is usually taken from those bands, and is only rough.", "The change that spin–orbit coupling makes to the gap is from HSE06 made self-consistent with it.", "In our tests on 16 gaps under 4 eV, HSE06 with the coupling was 0.2 eV narrower than measured on average, and it can be 1 eV narrower in an ionic crystal.", "Coordinates of k are in the reciprocal axes of the conventional cell."], "values": {"band_gap_eV": 1.52, "gap_type": "indirect", "valence_top_at": "zone-boundary point k = (0, 0.5, 0)", "conduction_bottom_at": "Γ", "least_direct_gap_eV": 1.99, "least_direct_gap_at": "near k = (0, 0.08, 0)", "band_gap_with_spin_orbit_eV": 1.37, "least_direct_gap_with_spin_orbit_eV": 1.8}, "structure": {"cell": {"a": 5.292, "b": 7.152, "c": 6.552}, "sites": [["Au", "2a", 0, 0, 0], ["Al", "2g", 0, 0.5, 0.25], ["Te", "4q", 0.2814, 0.2955, 0]], "relaxed_in": "r²SCAN+rVV10", "starting_structure": "a calculated one from the Alexandria database"}, "ground_state": {"method": "r²SCAN+rVV10", "program": "dft", "energy_above_hull_meV_per_atom": 32, "band_gap_eV": 1.15, "band_gap_with_spin_orbit_eV": 1.03, "magnetic_order": "none"}, "notes_on_the_results": {"notes": ["The remaining notes are on the crystal's structure and ground state.", "Another structure of this formula, one from OQMD in space group Ibam, lies 24 meV per atom below the crystal."]}, "run_times": {"this_property": ["HSE06 single point with band energies, 2 runs (8 atoms, bands at 1 k-point): 13 s (16 k-points) and 21 s (64 k-points) on 16 vCPUs (AMD EPYC).", "HSE06+SOC single point with band energies (8 atoms, 16 k-points, bands at 1 k-point): 68 s on 16 vCPUs (AMD EPYC).", "Together these used 27 vCPU-minutes."]}}